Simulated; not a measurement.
{"formula": "Rh3Si2", "space_group": "P-3m1", "property": "optical response and colour of a metal", "method": {"name": "r²SCAN", "program": "dft", "known_error": "In our tests on 21 metals, its reflectance near 633 nm missed the measured one by 4 percentage points in the median, but by 19 to 28 in copper, TiN and AuAl₂, and in an earlier test by 38 in VN."}, "notes": ["The spectrum is that of independent particles, without local fields or spin–orbit coupling. The free electrons' damping isn't calculated, but taken as 0.1 eV. The transitions between bands are smeared by 0.1 eV, and their lifetimes, which would smooth peaks and dips, are left out.", "A reflectance is a flat surface's at normal incidence, and the colour is that of its mirror reflection in daylight. They and ε are means over polarisations. The film is free-standing and has that mean ε, and the sunlight is AM1.5G. The sphere is far smaller than the wavelength, and a value for a range is a mean over photon energy.", "The lowest plasmon is taken as the first energy at which ε₁ rises through zero with an ε₂ under 2, or under 5 if that zero is sharp. The strongest peak of energy loss can lie far higher. Over 8 eV ε₁ often grazes zero, so the plasmon can be many eV wide, and another zero could have counted. Its energy hasn't been tested against measurement."], "structure": {"cell": {"a": 3.97, "c": 5.048}, "sites": [["Rh", "1a", 0, 0, 0], ["Rh", "2d", "1/3", "2/3", 0.3261], ["Si", "2d", "1/3", "2/3", 0.8015]], "relaxed_in": "r²SCAN", "starting_structure": "a calculated one from the Materials Project"}, "values": {"unscreened_plasma_energy_of_free_electrons_eV": 5.44, "least_unscreened_plasma_energy_over_polarisations_eV": 4.79, "polarisation_of_plasmon_and_onset": "across c", "lowest_plasmon_eV": 21.66, "interband_onset_eV": null, "reflectance_percent": {"450 nm": 45, "550 nm": 50, "633 nm": 52, "650 nm": 51}, "permittivity_at_633_nm": {"ε1": 1.2, "ε2": 19}, "interband_ε2": {"0.5 eV": 29, "0.75 eV": 20, "1 eV": 18, "1.25 eV": 18, "1.5 eV": 19, "2 eV": 18, "3 eV": 11, "5 eV": 9.1}, "colour_CIELAB": {"L*": 76, "a*": 1, "b*": 5, "C*": 5}, "sunlight_absorbed_by_an_opaque_piece_percent": 45, "daylight_through_a_10_nm_film_percent": 28, "width_of_hyperbolic_range_eV": 0.0, "absorption_of_a_small_sphere_in_water_um2_per_um3": {"400 to 700 nm": 16, "700 to 1350 nm": 6.9}, "mean_interband_ε2_from_800_to_2500_nm": 20}, "ground_state": {"method": "r²SCAN", "program": "dft", "energy_above_hull_meV_per_atom": 0, "magnetic_order": "none"}, "notes_on_the_results": {"notes": ["The free electrons' plasma energy is 5.44 eV (5.7 across c and 4.8 along c). The plasmon is given for light polarised across c, where the crystal conducts best. That polarisation's ε₁ first rises through zero at 1.46 eV, but with an ε₂ of 19 that is too damped to count as a plasmon. The lowest zero that is sharp, or has little loss, is the plasmon at 21.66 eV.", "Up to 8 eV, the mean ε₂ of the transitions between bands has a local peak of 29 at 0.5 eV. For light polarised across c, the ε₂ of the transitions between bands is already over 1 at 0.3 eV, the lowest energy that is looked at, so no onset is given. A clear window, in which it stays under 1 just above the plasmon, is looked for only where the plasmon lies under 5 eV.", "At 633 nm, by axis, ε is 2.0 + 18i across c and −0.22 + 19i along c. Depending on the polarisation, it reflects 51% across c and 53% along c, a contrast of 3 points by the unrounded values.", "The absorption of a small sphere of it in water has no strong, clear peak between 0.5 and 5 eV, but rises to 47 μm² per μm³ by 5 eV. The sphere's plasmon needs ε₁ near −3.5 and a small ε₂.", "From 5.04 eV to 5.48 eV, ε₁ is negative for one polarisation and positive for another, and that is the widest of several such stretches. But to count as hyperbolic it has to be larger in size than ε₂ in both, and no such range is 0.05 eV wide. Within that stretch it comes nearest at 5.28 eV, where ε is −0.73 + 7.8i across c and 1.8 + 9.2i along c."]}, "run_times": {"this_property": ["r²SCAN single point with independent-particle optics (5 atoms, 972 k-points, 38 empty bands): 3.5 min on 4 vCPUs (AMD EPYC)."]}}